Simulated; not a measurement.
{"material": "amorphous SiO₂/largely crystalline HfO₂ with an oxide layer of 50% Ba and 50% Tl, at 10.9×10¹⁴ cations/cm²", "family": "thinner and thicker dipole layers between amorphous silica and largely crystalline hafnia", "design": {"dopant": "Tl", "codopant": "Ba", "share": 50, "cations": 12}, "added_cations_1e14_per_cm2": {"Ba": 5.44, "Tl": 5.44}, "method": "Learned potentials made this structure. NEP89 quenched the two films, and PET-MAD relaxed them, and then, with every mass set to 25 u, melted the middle of the stack at 5000 K, held it at 3200 K for 4.5 ps, cooled it to 1400 K in 9 ps and then to 100 K, and relaxed it. r²SCAN at 500 eV (PAW, Γ point, dipole correction) then relaxed it for up to 12 steps, towards 0.12 eV/Å. Atoms tagged 0 stayed where the potentials put them, and those tagged 2 moved as one body. The undoped stacks' and crystalline oxides' values were calculated beforehand in the DFT code, with the same PAW files. A threshold shift is the vacuum step of a blank, which is the same stack with a layer of HfO₂, less this stack's. The blank's layer has as many cations as this one. What HSE06 adds to the blank is taken from a blank with eight. No cell was tested for whether bonds still join the silica to the hafnia.", "check_against_measurements": "At this dose the method failed its check. With La, Al and Y, mean shifts from the blank were 0.37 V off, where predicting no shift gives 0.29, though the three came out in the measured order. From the stack with no layer, which wasn't the check's zero, they were 0.20 V off. The measured values were interpolated or scaled from other doses, and the other elements and quantities are unchecked at this one. No measured shift was compared for Ba. No measured shift was compared for Tl.", "limits": "There is no silicon channel, gate metal or fixed charge, and the layer was put at the interface by hand. The potentials have no explicit long-range electrostatics. PET-MAD's energies favour large dipoles more than r²SCAN's do, so it probably exaggerates differences between layers. The slab's free faces can set its gap. The melt's height is fixed by an assumed volume for each oxide, which the added thickness mostly repeats.", "note": "This is one small glass. Its step scatters from glass to glass by 0.6 to 1.2 V, depending on the layer, so only the mean of many is a prediction. A state's shares are as the DFT code divides it among the atoms, and another division would give other shares.", "zero_of_the_shifts": "The blank only adds HfO₂ to HfO₂, which should shift nothing, yet its vacuum step lies 0.41 ± 0.05 V from that of the stack with no layer, for an unknown cause. So the zero of these shifts is unsure by about that much, and those from the blank were mostly more negative than the measured ones.", "threshold_shift_of_all_cells_V": {"mean": -1.543, "standard_error": 0.081, "cells": 124, "mean_from_the_stack_with_no_layer": -1.138}, "r2SCAN": {"vacuum_step_hafnia_less_silica_eV": 0.732, "slab_gap_eV": 2.817, "highest_filled_state_shares": {"O": 0.6, "Si": 0.01, "Hf": 0.03, "Ba": 0.01, "Tl": 0.35}, "lowest_empty_state_shares": {"O": 0.56, "Si": 0.19, "Hf": 0.01, "Ba": 0.04, "Tl": 0.21}, "threshold_shift_V": -2.724, "largest_force_left_eV_per_angstrom": 0.154, "dopants": {"Ba": {"effective_coordination_number": 4.93, "oxygen_bond_angstrom": 2.655, "share_of_its_oxygens_on_Si": 0.52, "share_of_its_oxygens_on_Hf": 0.48}, "Tl": {"effective_coordination_number": 3.49, "oxygen_bond_angstrom": 2.58, "share_of_its_oxygens_on_Si": 0.37, "share_of_its_oxygens_on_Hf": 0.63}}, "Si_O_Si_bridges": 44, "oxygens_on_one_Si": 8, "O_O_bonds": 0}, "structure_from_the_learned_potentials": {"cell_angstrom": [10.5, 10.5, 32.0], "elements": "O O Si O Si Si Si O O O O Si O O O O O O O Si O Si O Si O Si Si O O Si O Si O O O O O Si O O Si O Si Si O O Si O O O O Si Si O O O Si O Si O O O O O O O O Si O Si Si O Hf O O Hf O Hf O O Hf O Hf O O O O O Hf Hf O O Hf O O O O Hf O O Hf O O O O O O O Hf Hf O O O O Hf O Hf O Hf Hf O O Hf Hf Hf O O Hf O O Hf O Hf O O O O Hf O Hf O O O O Ba Tl O Tl O O Tl Ba O O O O Tl O Ba Tl Ba Ba Tl Ba O", "tags": "011100011011011010010101011011011011110001000101111110110001100010011101221111111222212112211211212112111122122121222221122211212222211122112121111111111111111111111", "positions_angstrom": [[1.367, 3.552, 9.484], [0.989, 4.929, 11.513], [6.948, 4.788, 9.95], [4.801, 4.122, 12.759], [2.68, 0.043, 7.689], [1.785, 3.06, 7.988], [7.221, 2.867, 6.373], [3.535, 8.969, 13.72], [8.593, 8.924, 11.228], [1.906, 1.447, 7.921], [8.516, 1.139, 11.065], [3.387, 7.808, 12.68], [5.672, 4.278, 9.076], [8.386, 0.212, 13.857], [4.506, 6.649, 12.717], [3.459, 10.0, 9.035], [1.345, 6.02, 15.899], [0.466, 3.497, 7.063], [2.461, 7.602, 9.015], [1.545, 4.491, 15.511], [6.526, 1.433, 5.972], [0.638, 6.247, 12.336], [8.234, 2.994, 7.725], [7.692, 10.229, 10.914], [9.153, 5.465, 6.995], [4.74, 5.382, 11.753], [6.894, 0.656, 13.389], [6.089, 9.77, 7.206], [5.841, 0.536, 14.599], [4.712, 1.56, 15.355], [8.081, 5.749, 9.314], [10.186, 8.768, 11.131], [2.629, 2.965, 11.886], [5.876, 3.805, 6.586], [2.532, 4.373, 14.167], [10.381, 7.19, 11.27], [6.167, 5.675, 11.076], [2.152, 4.131, 10.804], [10.291, 7.312, 8.308], [7.688, 7.738, 7.784], [4.943, 3.433, 7.897], [2.155, 3.642, 16.736], [8.811, 6.591, 8.116], [9.366, 3.856, 6.843], [3.839, 0.305, 6.542], [3.577, 8.504, 11.172], [5.399, 0.698, 6.938], [3.492, 5.088, 10.699], [8.089, 4.749, 14.732], [6.94, 2.184, 12.85], [1.934, 7.072, 12.802], [9.435, 4.315, 14.024], [8.158, 2.571, 11.841], [5.242, 8.067, 8.996], [7.684, 3.57, 10.684], [0.118, 3.75, 15.032], [3.756, 8.474, 9.567], [8.5, 3.417, 5.454], [6.584, 8.789, 8.373], [3.818, 2.042, 14.01], [10.08, 5.752, 13.442], [1.533, 9.385, 7.393], [3.312, 3.668, 7.686], [7.314, 9.8, 9.422], [3.71, 0.716, 16.262], [0.505, 9.265, 9.786], [5.182, 1.82, 8.128], [9.865, 9.912, 13.965], [9.318, 3.242, 12.754], [3.45, 3.421, 13.283], [1.046, 8.33, 8.572], [0.113, 9.63, 12.433], [8.512, 9.479, 25.012], [5.014, 0.415, 26.539], [6.107, 6.759, 20.359], [1.76, 10.459, 21.008], [4.7, 4.796, 18.85], [4.935, 5.157, 20.863], [6.72, 9.088, 20.875], [3.399, 9.147, 20.876], [10.309, 2.841, 22.392], [10.26, 5.347, 24.731], [1.508, 4.228, 25.016], [3.262, 0.091, 24.728], [3.26, 5.338, 24.721], [1.586, 9.215, 22.821], [10.262, 0.096, 24.72], [3.177, 6.448, 20.825], [1.553, 5.316, 21.41], [6.762, 6.814, 26.113], [1.51, 0.413, 26.54], [5.027, 6.629, 22.614], [5.111, 0.009, 21.255], [1.508, 2.855, 26.49], [3.112, 3.9, 20.867], [6.537, 3.886, 20.746], [5.007, 2.857, 26.494], [5.514, 8.204, 19.011], [3.26, 2.813, 24.534], [6.914, 7.984, 17.713], [6.637, 2.788, 22.383], [8.509, 5.667, 26.546], [1.376, 0.37, 19.107], [1.552, 3.973, 22.964], [8.474, 3.646, 22.903], [1.459, 1.499, 22.323], [10.261, 8.07, 24.533], [6.761, 8.068, 24.529], [6.731, 7.704, 22.372], [10.262, 6.817, 26.118], [5.011, 5.665, 26.535], [3.469, 1.2, 20.812], [10.262, 2.82, 24.532], [8.523, 6.811, 22.16], [3.262, 6.812, 26.109], [3.261, 8.064, 24.525], [10.263, 1.563, 26.114], [6.763, 0.096, 24.722], [6.762, 1.561, 26.118], [3.267, 2.57, 22.402], [6.878, 1.158, 21.147], [8.512, 0.414, 26.54], [1.511, 9.478, 25.011], [3.262, 1.562, 26.118], [10.323, 7.872, 22.342], [4.95, 3.99, 22.81], [8.511, 8.109, 26.486], [3.309, 7.799, 22.432], [5.01, 8.107, 26.483], [8.513, 2.855, 26.488], [5.011, 4.224, 25.015], [6.762, 5.343, 24.724], [8.512, 4.23, 25.018], [4.992, 1.472, 22.728], [8.53, 9.298, 22.848], [1.519, 6.682, 22.875], [1.514, 8.107, 26.484], [5.013, 9.478, 25.012], [5.032, 9.205, 22.874], [8.448, 10.301, 20.961], [1.513, 5.666, 26.542], [9.434, 1.503, 21.271], [6.756, 2.816, 24.537], [0.068, 4.019, 20.798], [2.352, 0.35, 12.527], [8.815, 2.609, 19.237], [10.356, 9.37, 20.923], [8.625, 5.788, 19.934], [6.514, 10.25, 12.052], [5.311, 10.247, 19.07], [7.592, 7.174, 13.518], [1.069, 1.35, 16.753], [5.471, 2.689, 16.178], [8.669, 10.464, 18.975], [9.485, 8.542, 14.671], [0.337, 6.751, 20.613], [2.744, 8.788, 16.156], [0.486, 0.378, 14.54], [2.402, 5.956, 18.306], [9.542, 6.747, 16.343], [6.139, 5.305, 16.864], [7.148, 10.328, 17.04], [0.007, 8.934, 18.582], [4.038, 2.276, 18.559], [4.181, 7.518, 17.743]]}, "structure_after_r2SCAN": {"cell_angstrom": [10.5, 10.5, 32.0], "elements": "O O Si O Si Si Si O O O O Si O O O O O O O Si O Si O Si O Si Si O O Si O Si O O O O O Si O O Si O Si Si O O Si O O O O Si Si O O O Si O Si O O O O O O O O Si O Si Si O Hf O O Hf O Hf O O Hf O Hf O O O O O Hf Hf O O Hf O O O O Hf O O Hf O O O O O O O Hf Hf O O O O Hf O Hf O Hf Hf O O Hf Hf Hf O O Hf O O Hf O Hf O O O O Hf O Hf O O O O Ba Tl O Tl O O Tl Ba O O O O Tl O Ba Tl Ba Ba Tl Ba O", "tags": "011100011011011010010101011011011011110001000101111110110001100010011101221111111222212112211211212112111122122121222221122211212222211122112121111111111111111111111", "positions_angstrom": [[1.367, 3.552, 9.484], [1.067, 4.839, 11.579], [6.912, 4.846, 9.972], [5.014, 4.146, 12.553], [2.68, 0.043, 7.689], [1.785, 3.06, 7.988], [7.221, 2.867, 6.373], [3.48, 8.987, 13.709], [8.713, 8.989, 11.217], [1.906, 1.447, 7.921], [8.481, 1.188, 10.946], [3.35, 7.832, 12.668], [5.672, 4.278, 9.076], [8.482, 0.049, 13.777], [4.453, 6.637, 12.758], [3.459, 10.0, 9.035], [1.692, 5.654, 15.819], [0.466, 3.497, 7.063], [2.461, 7.602, 9.015], [1.81, 4.114, 15.448], [6.526, 1.433, 5.972], [0.67, 6.184, 12.342], [8.234, 2.994, 7.725], [7.745, 10.228, 10.889], [9.153, 5.465, 6.995], [4.729, 5.478, 11.686], [6.984, 0.508, 13.378], [6.089, 9.77, 7.206], [6.015, 0.22, 14.629], [4.875, 1.328, 15.194], [8.081, 5.749, 9.314], [10.291, 8.759, 11.2], [2.825, 2.881, 11.778], [5.876, 3.805, 6.586], [2.914, 3.959, 14.204], [10.422, 7.156, 11.284], [6.1, 5.873, 10.937], [2.215, 4.076, 10.806], [10.291, 7.312, 8.308], [7.688, 7.738, 7.784], [4.943, 3.433, 7.897], [2.214, 3.212, 16.716], [8.811, 6.591, 8.116], [9.366, 3.856, 6.843], [3.839, 0.305, 6.542], [3.602, 8.43, 11.152], [5.399, 0.698, 6.938], [3.482, 5.123, 10.66], [8.347, 4.377, 14.797], [7.066, 2.071, 12.939], [1.931, 7.034, 12.835], [9.653, 4.097, 13.956], [8.159, 2.545, 11.835], [5.242, 8.067, 8.996], [7.578, 3.665, 10.829], [0.428, 3.456, 14.762], [3.756, 8.474, 9.567], [8.5, 3.417, 5.454], [6.584, 8.789, 8.373], [4.392, 1.88, 13.674], [10.123, 5.621, 13.432], [1.533, 9.385, 7.393], [3.312, 3.668, 7.686], [7.314, 9.8, 9.422], [3.576, 0.643, 15.82], [0.505, 9.265, 9.786], [5.182, 1.82, 8.128], [9.789, 9.585, 14.078], [9.444, 3.125, 12.626], [3.801, 3.246, 13.095], [1.046, 8.33, 8.572], [0.206, 9.492, 12.61], [9.105, 8.858, 24.847], [5.607, -0.206, 26.374], [6.663, 6.179, 20.096], [2.373, 9.842, 20.866], [5.138, 4.193, 18.712], [5.487, 4.603, 20.68], [7.318, 8.535, 20.658], [4.032, 8.548, 20.698], [10.857, 2.244, 22.171], [10.852, 4.726, 24.565], [2.101, 3.607, 24.851], [3.855, -0.53, 24.562], [3.853, 4.718, 24.556], [2.199, 8.618, 22.638], [10.855, -0.524, 24.554], [3.755, 5.86, 20.683], [2.149, 4.723, 21.297], [7.355, 6.194, 25.947], [2.103, -0.208, 26.375], [5.655, 6.051, 22.416], [5.705, -0.558, 21.084], [2.1, 2.235, 26.325], [3.676, 3.305, 20.737], [7.089, 3.298, 20.606], [5.6, 2.236, 26.329], [6.082, 7.7, 18.831], [3.853, 2.192, 24.369], [7.405, 7.506, 17.454], [7.187, 2.191, 22.282], [9.102, 5.046, 26.381], [2.02, -0.24, 18.942], [2.129, 3.348, 22.803], [9.044, 3.039, 22.723], [2.007, 0.902, 22.114], [10.854, 7.449, 24.368], [7.354, 7.447, 24.364], [7.343, 7.153, 22.189], [10.855, 6.196, 25.953], [5.604, 5.045, 26.37], [4.05, 0.61, 20.676], [10.855, 2.2, 24.367], [9.121, 6.222, 21.973], [3.855, 6.191, 25.944], [3.854, 7.444, 24.36], [10.856, 0.943, 25.949], [7.356, -0.525, 24.557], [7.355, 0.941, 25.952], [3.829, 1.971, 22.259], [7.467, 0.613, 20.952], [9.105, -0.207, 26.375], [2.104, 8.858, 24.846], [3.854, 0.941, 25.953], [10.915, 7.295, 22.192], [5.525, 3.394, 22.646], [9.104, 7.488, 26.32], [3.925, 7.207, 22.274], [5.603, 7.486, 26.318], [9.106, 2.234, 26.323], [5.604, 3.603, 24.85], [7.355, 4.722, 24.559], [9.104, 3.61, 24.852], [5.582, 0.867, 22.574], [9.115, 8.717, 22.638], [2.105, 6.093, 22.744], [2.106, 7.486, 26.319], [5.606, 8.857, 24.846], [5.645, 8.618, 22.696], [9.079, 9.752, 20.724], [2.106, 5.045, 26.376], [9.979, 0.999, 20.943], [7.349, 2.196, 24.372], [0.666, 3.489, 20.638], [2.099, 0.566, 13.561], [8.382, 2.139, 19.105], [10.958, 8.817, 20.765], [9.349, 5.155, 19.802], [6.564, 10.204, 12.007], [5.871, 9.741, 18.853], [7.583, 6.775, 13.528], [0.741, 1.142, 17.352], [5.628, 2.352, 16.136], [9.327, 9.852, 18.724], [9.242, 8.188, 14.584], [0.964, 6.211, 20.462], [3.196, 8.552, 16.281], [0.208, -0.12, 15.117], [2.838, 5.49, 18.198], [9.781, 6.335, 16.343], [6.421, 4.855, 16.714], [7.704, 9.84, 16.798], [0.599, 8.259, 18.45], [4.257, 1.732, 18.392], [4.698, 6.982, 17.624]]}, "run_times": ["melt and quench of 2 cells with the learned potential PET-MAD, 64 runs (165 atoms): 3,746 to 5,618 s each on 4 vCPUs (AMD EPYC).", "r²SCAN relaxation, 124 runs (165 atoms): 135 to 843 s each on 16 vCPUs (AMD EPYC, Intel Xeon).", "HSE06 single point, 4 runs (165 atoms): 507 to 550 s each on 16 vCPUs (AMD EPYC)."]}